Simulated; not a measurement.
{"formula": "ZrZnGe", "space_group": "P4/nmm", "property": "Bader charges", "method": {"name": "r²SCAN, with Bader's analysis of the density", "program": "our DFT code", "known_error": "In our tests on over 100 crystals, our DFT code's and VASP's mean charges of an element differed by 0.01 e in the median, and by about 0.3 e at most, in perchlorates, where our DFT code's match a calculation with all the electrons."}, "notes": ["A Bader charge is not an oxidation state: in a salt it's usually smaller, and in an alloy it also counts how the atoms share the space.", "Our own script averages the atoms' charges, and gives any maximum of the density on a bond between two like atoms of a non-metal or metalloid to those atoms.", "Electrons between the atoms, as in an electride, count as an atom's unless the density has a maximum there."], "values": {"mean_charges_e": {"Zr": 1.32, "Zn": -0.01, "Ge": -1.31}, "mean_basin_volumes_Å3": {"Zr": 15.8, "Zn": 14.2, "Ge": 21.6}}, "structure": {"origin_choice": 2, "cell": {"a": 3.827, "c": 7.037}, "sites": [["Zr", "2c", 0.25, 0.25, 0.3497], ["Zn", "2a", 0.75, 0.25, 0], ["Ge", "2c", 0.25, 0.25, 0.7403]], "relaxed_in": "r²SCAN", "starting_structure": "a calculated one from the Alexandria database"}, "ground_state": {"method": "r²SCAN", "program": "our DFT code", "energy_above_hull_meV_per_atom": 56, "magnetic_order": "none"}, "notes_on_the_results": {"notes": ["The remaining notes are on the crystal's structure and ground state.", "The crystal lies 56 meV per atom above another structure of this formula, one built by analogy with a form of HfCuGe, in space group I4/mmm."]}, "run_times": {"this_property": ["Our DFT code, r²SCAN single point with Bader charges (6 atoms, 810 k-points): 20 s on 4 vCPUs (Intel Xeon)."]}}